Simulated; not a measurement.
{"formula": "YPdPt2", "space_group": "P4/mmm", "property": "surface energy and work function", "of": {"face": "(1 1 1)", "termination": "YPdPt2, with YPdPt2 at 2.36 Å beneath it as cut"}, "method": {"name": "r²SCAN on a slab", "program": "dft", "known_error": "In our r²SCAN tests, work functions were 0.2 eV too low on average and up to 0.7 (37 faces of 16 crystals), and five elements' mean surface energies within 21% of measurement; compounds' are untested."}, "notes": ["The surface stress is rough: in our test on one face of a metal, it went from 0.8 to 1.9 N/m with the mesh and the thickness.", "The cut breaks 13.8 Pd–Pt (2.91 Å), 13.8 Y–Pt (2.91 Å), 6.9 Pt–Pt (2.87 Å) and 6.9 Y–Pd (2.87 Å) bonds per nm², for the two new faces together.", "The slab is bare and stoichiometric. A learned potential (PET-OMat) chose its cut and starting positions, from which r²SCAN relaxed it. A reconstruction may have been missed, and no other thickness was tried.", "The values leave out spin–orbit coupling."], "structure": {"cell": {"a": 4.066, "c": 4.159}, "sites": [["Y", "1a", 0, 0, 0], ["Pd", "1c", 0.5, 0.5, 0], ["Pt", "2e", 0, 0.5, 0.5]], "relaxed_in": "r²SCAN", "starting_structure": "a calculated one from the Alexandria database", "slab": {"atoms": 28, "thickness_A": 16.6, "surface_cell": {"a": 5.75, "b": 5.82, "gamma": 60.4}}}, "values": {"surface_energy_J_per_m2": 1.63, "work_function_eV": 4.25, "tensile_surface_stress_averaged_over_directions_N_per_m": 2.1, "outer_atoms_move_out_from_slab_middle_A": {"Pt": -0.08, "Y": 0.06, "Pd": -0.02}}, "ground_state": {"method": "r²SCAN", "program": "dft", "energy_above_hull_meV_per_atom": 0, "magnetic_order": "none"}, "run_times": {"this_property": ["The learned potential PET-OMat, first guess at the structure, which DFT may not use (4 atoms): 8 s on 4 vCPUs (AMD EPYC).", "The learned potential PET-OMat, screening and relaxations of candidate slabs, 3 runs (at most 112 atoms): from 22 s (1 face) to 61 s (13 faces) on 16 vCPUs (Intel Xeon), summing to 1.9 min.", "r²SCAN relaxation in a fixed cell, 5 runs (cell with vacuum): from 17 s (16 atoms, 81 k-points, 4 steps) to 40 s (32 atoms, 49 k-points, 4 steps) on 16 vCPUs (AMD EPYC), summing to 2.2 min.", "r²SCAN single point, 6 runs: from 12 s (8 atoms, 1,600 k-points) to 46 s (32 atoms, 100 k-points, cell with vacuum) on 16 vCPUs (AMD EPYC), summing to 2.9 min.", "r²SCAN single point, 4 runs: from 9 s (4 atoms, 3,136 k-points) to 63 s (4 atoms, 2,800 k-points) on 4 vCPUs (AMD EPYC), summing to 2.1 min.", "Together these used 2.0 vCPU-hours.", "These runs were for 5 cuts of its faces together."]}}